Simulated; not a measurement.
{"formula": "Ag2MgGeS4", "space_group": "I-4", "property": "orbital make-up of the electronic states", "method": {"name": "r²SCAN, with Löwdin's projections of the states", "program": "our DFT code", "known_error": "In our tests on 61 crystals, our DFT code and VASP agreed within 0.05 eV on a centre and 1 point on a share nine times in ten, but another choice of orbitals often changes a share by 10 to 60% of itself, and typically moves a centre by 0.1 eV, or by 0.3 for an early metal's d and 0.7 for a metal's p."}, "notes": ["Our DFT code projects the states on free atoms' orbitals, made orthogonal by Löwdin's method, and our own script averages over energy, so counts and shares are approximate.", "A shell's centre is the mean energy of the middle 80% of its filled states, over all its element's atoms, and its marks are the means around their 10% and 90% points. Its count includes its share of the bonds, so a formally empty shell has one too.", "Energies are from the valence-band top, and states are counted down to −12 eV, or −17 for Ge 4s, Ge 4p and S 3p. A shell may have gaps between its marks, so its centre is a mean and needn't be a level. Weight in a distant band can pull a mark far out, and the centre too.", "The shares of the highest filled and the lowest empty state are means over any states that are degenerate with them. Those within 0.3 eV can differ, since a flatter band nearby can outweigh that state.", "The remaining notes are on the crystal's structure and ground state.", "r²SCAN puts Cu's and Ag's filled d levels too high, so such a compound's gap is typically 0.6 to 1.1 eV too narrow, and can close."], "caution": "Some of these results are doubtful; see the notes after them.", "values": {"filled_shells": {"Ag 4d": {"electrons_per_atom": 9.8, "centre_eV": -2.77, "lower_mark_eV": -4.0, "upper_mark_eV": -0.9}, "Ge 4s": {"electrons_per_atom": 1.2, "centre_eV": -10.36, "lower_mark_eV": -14.2, "upper_mark_eV": -6.9}, "Ge 4p": {"electrons_per_atom": 2.2, "centre_eV": null, "lower_mark_eV": null, "upper_mark_eV": -2.4}, "S 3p": {"electrons_per_atom": 4.9, "centre_eV": -2.82, "lower_mark_eV": -5.2, "upper_mark_eV": -0.5}}, "shares_within_0.3_eV_of_the_valence_band_top_percent": {"S 3p": 65, "Ag 4d": 31, "Ge 4p": 1, "the rest": 3}, "shares_within_0.3_eV_of_the_conduction_band_bottom_percent": {"S 3p": 19, "Ge 4s": 16, "Ag 4d": 2, "the rest": 63}, "shares_of_the_highest_filled_state_percent": {"S 3p": 67, "Ag 4d": 30, "Ge 4p": 1, "the rest": 2}, "shares_of_the_lowest_empty_state_percent": {"Ge 4s": 15, "S 3p": 12, "Ag 4d": 1, "the rest": 71}}, "structure": {"cell": {"a": 5.756, "c": 10.804}, "sites": [["Ag", "2a", 0, 0, 0], ["Ag", "2c", 0, 0.5, 0.25], ["Mg", "2b", 0, 0, 0.5], ["Ge", "2d", 0, 0.5, 0.75], ["S", "8g", 0.217, 0.269, 0.6314]], "relaxed_in": "r²SCAN", "starting_structure": "a calculated one, made by putting other elements into a structure from the Materials Project or the Crystallography Open Database and relaxing it with the learned potential PET-OMat"}, "ground_state": {"method": "r²SCAN", "program": "our DFT code", "energy_above_hull_meV_per_atom": 3, "magnetic_order": "none"}, "notes_on_the_results": {"notes": ["Part of Ge 4p lies far down, among the s bands, which pull its lower mark down to −12.8 eV, and can pull its centre too, which comes out at −6.67 eV, so neither is given as a value.", "The rest of the states lies in shells that aren't named, such as most elements' outer s, or in no orbital, as between the atoms. At the conduction-band bottom it is so large that the named shells are a poor description. Most metals' empty p shells aren't projected on, so their neighbours' counts and shares take in part of that weight."]}, "run_times": {"this_property": ["Our DFT code, r²SCAN single point with density of states (8 atoms, 5×5×5 k-mesh, 11×11×11 k-mesh for the density of states): 11 s on 16 vCPUs (AMD EPYC)."]}}